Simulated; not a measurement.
{"formula": "LaUO2I2", "space_group": "P4mm", "property": "relaxed structure and formation energy", "method": {"name": "r²SCAN+rVV10", "program": "dft", "known_error": "On compounds of Pa to Cm in our tests, with or without rVV10, it missed over 50 measured formation enthalpies by 0.07 to 0.08 eV per atom and 147 volumes by 2.2% on average. Its competing phases and elements may have used any of our builds. Put on one zero, their energies agreed within 0.13 meV per atom in nine of ten, but about one magnetic run in fifty ended in another state."}, "notes": ["A learned potential took the relaxation's first steps, and DFT finished it. No distortion of lower symmetry was looked for, except any that an order of spins or orbitals brings, so the crystal may be unstable against one.", "The values with spin–orbit coupling rest on a further run, with no atom moved and the spins started along c. All the others leave it out. With Pa to Cm we haven't tested the coupling's effect on the formation energy against measurement, and it can differ much between functionals and between programs.", "The hull is built from a list of measured and predicted phases of these elements, in the same method. Most of those were relaxed by a learned potential and then loosely by DFT, which in a few left the potential's cell as it was.", "In our tests the cohesive energies of Th to Cm missed by up to 1 eV per atom.", "A label such as I1 counts that element's sites, in the structure's order.", "Our list of phases has no other structure of this formula, so none was compared.", "A partly filled 5f shell has several states in r²SCAN, and a calculation can end in one that is up to 0.1 eV per atom above the lowest, with another gap and another ranking of the magnetic orders.", "The moments on uranium are the spins alone, without the orbital moment, which opposes the spin and is usually as large or larger. The real moments on uranium, and their order, may be quite different, or they may vanish.", "Uranium has no stable isotope, so this crystal is radioactive.", "With spin–orbit coupling a gap in r²SCAN+rVV10 is usually too narrow, so it needn't be nearer the real one than the gap without.", "r²SCAN+rVV10 can choose the wrong magnetic order, or give one to a crystal that really has none."], "caution": "Some of these results are doubtful; see the notes after them.", "values": {"formation_energy_eV_per_atom": -2.795, "energy_above_hull_meV_per_atom": 2, "cohesive_energy_eV_per_atom": 5.94, "band_gap_eV": 0.7, "gap_is_direct": false, "least_direct_gap_eV": 0.93, "density_g_per_cm3": 7.17, "volume_Å3_per_atom": 25.58, "magnetic_order": "antiferromagnetic", "kind_of_order_is_decided_in_this_method": true, "net_moment_μB_per_formula_unit": 0.0, "formation_energy_with_spin_orbit_eV_per_atom": -2.768, "band_gap_with_spin_orbit_eV": 0.58, "dimensions_of_bonding": 2, "is_polar": true, "nearest_neighbours_Å": {"U–O": 2.37, "La–O": 2.38, "U–I": 3.41, "La–I": 3.45}, "neighbours": {"La": "4 O at 2.38 Å and 4 I at 3.45 Å [LaO₄I₄ square antiprism; 1 more I at 4.21 Å]", "U": "4 O at 2.37 Å and 4 I at 3.41 Å [UO₄I₄ square antiprism]", "O": "2 U at 2.37 Å and 2 La at 2.38 Å", "I1": "4 U at 3.41 Å", "I2": "4 La at 3.45 Å"}, "shortest_distances_of_other_pairs_Å": {"La–U": 3.77}, "lowest_mixture_of_other_formulas": [{"formula": "LaOI", "space_group": "P4/nmm", "share_of_atoms": 0.5, "formation_energy_eV_per_atom": -3.103, "structure_is_from": "the Materials Project"}, {"formula": "UOI", "space_group": "P4/nmm", "share_of_atoms": 0.5, "formation_energy_eV_per_atom": -2.493, "structure_is_by_analogy": true}], "energy_above_that_mixture_meV_per_atom": 2}, "structure": {"cell": {"a": 4.096, "c": 9.15}, "sites": [["La", "1a", 0, 0, 0], ["U", "1b", 0.5, 0.5, 0.2644], ["O", "2c", 0.5, 0, 0.1334], ["I", "1a", 0, 0, 0.4606], ["I", "1b", 0.5, 0.5, 0.7949]], "relaxed_in": "r²SCAN+rVV10", "before_relaxation": {"source": "a calculated one from the Open Quantum Materials Database", "space_group": "P4mm", "cell": {"a": 4.145, "c": 9.308}, "sites": [["La", "1a", 0, 0, 0], ["U", "1b", 0.5, 0.5, 0.2587], ["O", "2c", 0.5, 0, 0.1269], ["I", "1a", 0, 0, 0.459], ["I", "1b", 0.5, 0.5, 0.797]]}}, "notes_on_the_results": {"notes": ["Through its 4 O and 4 I, La shares faces with 4 La, edges with 4 U, and corners with 4 La. Through its 4 O and 4 I, U shares faces with 4 U, edges with 4 La, and corners with 4 U.", "The strongest bonds, judged by their lengths, form layers, and the shortest contact between those is I–I at 4.21 Å.", "The formation energy is relative to double hcp La, α-U, O₂ molecules and solid I₂.", "In its magnetic order, a distortion strains the crystal by up to 0.8% and shifts atoms by up to 0.01 Å, which is averaged out in the structure that is given. Before that averaging, U has 4 O (1 at 2.35, 1 at 2.36 and 2 at 2.39 Å).", "Its gap is called direct or indirect in the zone of the magnetic cell, which is 4 times as large as the crystal's primitive cell and folds its bands. r²SCAN puts the filled 5f levels of uranium too high and the empty ones too low, so the real gap may be much wider than r²SCAN's, as it was by 1.5 to 2 eV in our tests of three dioxides.", "Spin–orbit coupling changes the gap by at most a third, and on average narrows the direct gaps by under a third of the least one, so the bands are taken not to be inverted by it. Its band edges weren't searched for again with spin–orbit coupling, so its gap with that may be too wide."]}, "run_times": {"relaxation_and_ground_state": ["The learned potential PET-OMat, first guess at the structure, which DFT may not use (6 atoms): 12 s on 4 vCPUs (AMD EPYC).", "r²SCAN+rVV10 single point, 12 runs: from 19 s (6 atoms, 108 k-points, spin-polarised, light settings) to 73 s (6 atoms, 64 k-points, spin-polarised) on 4 vCPUs, summing to 6.8 min.", "r²SCAN+rVV10 single point, 2 runs (24 atoms, 32 k-points, spin-polarised, light settings): 50 s to 1.8 min each on 16 vCPUs (AMD EPYC).", "r²SCAN+rVV10 relaxation, 6 runs (spin-polarised): from 36 s (6 atoms, 256 k-points, 2 steps) to 13 min (24 atoms, 32 k-points, 10 steps) on 16 vCPUs (AMD EPYC), summing to 27 min.", "r²SCAN+rVV10 single point with band energies, 3 runs (24 atoms, spin-polarised): from 2.4 min (20 k-points, bands at 10 k-points) to 6.4 min (64 k-points, bands at 66 k-points) on 16 vCPUs (AMD EPYC), summing to 12 min.", "r²SCAN+rVV10+SOC single point with band energies (24 atoms, 20 k-points, bands at 10 k-points): 83 s on 16 vCPUs (AMD EPYC).", "Together these used 12 vCPU-hours."]}}